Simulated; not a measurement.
{"material": "amorphous Zn₀.₆Ho₀.₄O₁.₂ on GaN", "family": "amorphous insulators on GaN and silicon carbide", "design": {"channel": "GaN", "host": "Zn", "guest": "Ho", "share": 0.4, "nitrogen": 0}, "what": "one cell of amorphous Zn₀.₆Ho₀.₄O₁.₂", "formula": "Ho22Zn33O66", "method": "Quenched from the melt with the learned potential PET-MAD, which also gave the vibrations, and relaxed with its cell in r²SCAN (our DFT code). The gap with vibrations is from one snapshot, so its difference from the gap at rest is noisy. A gap is at Γ. It passes over one filled level for every 20 anions, and up to as many empty ones that are spread over fewer than ten atoms. The optical permittivity is from r²SCAN in VASP.", "check_against_measurements": {"summary": "Barriers for holes were compared with 18 photoemission values from three groups, mostly of simple oxides on GaN. A change of insulator within one group's values was 0.63 eV off, against 1.03 eV for predicting no change, but among the metal oxides alone it was hardly better than predicting no change. Barriers for electrons failed the same check (1.6 eV off, no better than no change), and oxynitrides, the interface's own dipole and the other properties are unchecked.", "properties": {"barrier for holes": {"bar": "missed, with an error in a change of 0.63 eV, where 0.5 was allowed and predicting no change gives 1.03", "least_change_taken_as_resolved": "0.65 eV"}}, "failed": {"barrier for electrons": "an error in a change of 1.63 eV, against a bar of 0.50 and 1.60 for predicting no change"}}, "known_limit": "Against 12 measured cases on GaN and SiC, ten of this method's conduction edges were within about 0.8 eV, as often high as low. MgO's was about 3 eV too low, and that of an oxide of Al and Ti 1.5 eV too high. So a change in the barrier for electrons between insulators was no better than predicting none. Where our DFT code holds a lanthanide's 4f shell in the core, it uses pslibrary's PAW files with an added f projector. That projector was set by agreement with VASP, so a repeat in VASP isn't wholly independent.", "caveats": ["The learned potential treated Ho as Y. DFT has Ho with its 4f shell in the core, so the edges leave out any 4f levels.", "By our own rule, a cell is partly crystallised if its cations' strongest Bragg peak is over half a perfect crystal's. Glassy ones have 0.15 to 0.4 of it, and some lie between.", "The hybrid's gaps of these glasses can miss those of real films by about 2 eV either way. Silica's is 9.9 eV against a measured 8.9 (Afanas'ev and Stesmans, 2000), and MgO's barriers on GaN are 2.3 eV for holes and 0.1 for electrons, against a measured 1.2 and 2.8 (Supardan and colleagues, 2019)."], "quench_ps": 14.1, "partly_crystallised": false, "density_g_cm3": 6.956, "optical_permittivity_zz": 3.849, "gap_ev": {"r2scan": 2.489, "hse06": 3.618, "dielectric_dependent_pbe0": 4.442, "dielectric_dependent_pbe0_with_vibrations": 4.229}, "cations": {"Ho": {"anions_around": 6.409, "median_bond_angstrom": 2.292}, "Zn": {"anions_around": 3.909, "median_bond_angstrom": 1.978}}, "largest_force_left_ev_angstrom": 0.035, "structure_from_learned_potential": {"lattice_angstrom": [[11.856, 0.0, 0.0], [0.0, 11.856, 0.0], [0.0, 0.0, 11.856]], "sites_fractional": [["Ho", 0.2145, 0.693, 0.8247], ["Zn", 0.5423, 0.0879, 0.5012], ["O", 0.3881, 0.0677, 0.8518], ["Ho", 0.8342, 0.8382, 0.9998], ["O", 0.751, 0.9335, 0.5982], ["O", 0.429, 0.18, 0.4229], ["O", 0.5561, 0.2942, 0.2171], ["Zn", 0.9523, 0.2222, 0.5474], ["Zn", 0.0348, 0.0556, 0.8893], ["O", 0.2095, 0.2704, 0.0211], ["Zn", 0.388, 0.5502, 0.0098], ["O", 0.5203, 0.2335, 0.6619], ["Ho", 0.3691, 0.8535, 0.637], ["O", 0.259, 0.6622, 0.0006], ["O", 0.1969, 0.26, 0.3262], ["O", 0.1607, 0.996, 0.0094], ["Ho", 0.8661, 0.3406, 0.7665], ["Zn", 0.7726, 0.5339, 0.147], ["O", 0.4695, 0.4889, 0.6384], ["Zn", 0.0052, 0.5661, 0.8576], ["O", 0.572, 0.6143, 0.3772], ["O", 0.8231, 0.1933, 0.6522], ["O", 0.0807, 0.4917, 0.9794], ["O", 0.9234, 0.513, 0.7303], ["Zn", 0.2457, 0.9857, 0.8751], ["Zn", 0.9548, 0.8102, 0.7551], ["O", 0.5026, 0.8887, 0.2583], ["O", 0.2669, 0.6512, 0.4104], ["Ho", 0.1927, 0.1248, 0.1571], ["O", 0.6457, 0.3504, 0.4809], ["O", 0.9466, 0.3019, 0.9191], ["Ho", 0.4553, 0.3345, 0.5126], ["Ho", 0.8058, 0.0196, 0.7507], ["Zn", 0.3357, 0.7304, 0.1296], ["O", 0.0683, 0.5275, 0.4844], ["Ho", 0.3273, 0.8619, 0.3475], ["O", 0.2326, 0.8754, 0.7612], ["O", 0.2753, 0.1113, 0.6002], ["Zn", 0.8877, 0.6061, 0.6085], ["Zn", 0.4174, 0.1112, 0.6967], ["O", 0.8566, 0.1102, 0.319], ["O", 0.9825, 0.7808, 0.0989], ["O", 0.0052, 0.6604, 0.302], ["Ho", 0.076, 0.617, 0.1218], ["O", 0.0477, 0.0128, 0.2082], ["Ho", 0.4235, 0.6163, 0.4944], ["O", 0.2219, 0.8719, 0.5096], ["Zn", 0.6257, 0.9038, 0.1417], ["O", 0.6346, 0.1038, 0.3755], ["O", 0.1649, 0.5169, 0.7602], ["O", 0.645, 0.0166, 0.8345], ["O", 0.7368, 0.4534, 0.2912], ["Zn", 0.7454, 0.9922, 0.34], ["Zn", 0.0773, 0.4618, 0.6283], ["O", 0.5451, 0.7791, 0.7175], ["Ho", 0.5173, 0.3729, 0.8035], ["O", 0.546, 0.2753, 0.9608], ["O", 0.2205, 0.8, 0.2075], ["O", 0.0256, 0.2317, 0.1577], ["Ho", 0.5417, 0.0899, 0.961], ["Ho", 0.0958, 0.7202, 0.4538], ["Ho", 0.2215, 0.4525, 0.3907], ["Zn", 0.4859, 0.6334, 0.7465], ["O", 0.9685, 0.7477, 0.603], ["Zn", 0.0333, 0.2516, 0.3191], ["Ho", 0.928, 0.4959, 0.3468], ["O", 0.7924, 0.2647, 0.1326], ["O", 0.0561, 0.1088, 0.4897], ["Zn", 0.8553, 0.8456, 0.5174], ["O", 0.9894, 0.9738, 0.7365], ["O", 0.4951, 0.9904, 0.613], ["O", 0.9265, 0.4949, 0.1508], ["O", 0.4548, 0.5372, 0.8672], ["O", 0.8934, 0.019, 0.9553], ["O", 0.0381, 0.7221, 0.8611], ["O", 0.265, 0.3733, 0.5619], ["O", 0.803, 0.8308, 0.8177], ["O", 0.407, 0.4581, 0.3847], ["O", 0.3832, 0.137, 0.0919], ["Zn", 0.2069, 0.3884, 0.127], ["Zn", 0.2087, 0.2475, 0.6634], ["O", 0.6913, 0.3761, 0.7553], ["Zn", 0.5849, 0.7756, 0.3514], ["Zn", 0.6123, 0.6696, 0.0587], ["Zn", 0.3029, 0.1957, 0.9093], ["O", 0.8197, 0.5896, 0.4703], ["O", 0.7582, 0.6977, 0.1394], ["Zn", 0.68, 0.2749, 0.6227], ["Zn", 0.6847, 0.5086, 0.4412], ["O", 0.4684, 0.6472, 0.1352], ["O", 0.9191, 0.3178, 0.4125], ["O", 0.7957, 0.9291, 0.1666], ["O", 0.9743, 0.8685, 0.4069], ["O", 0.1391, 0.4805, 0.2321], ["Zn", 0.6345, 0.8507, 0.833], ["O", 0.0463, 0.3072, 0.6769], ["Zn", 0.9377, 0.3494, 0.0771], ["Zn", 0.2658, 0.145, 0.4271], ["Ho", 0.4821, 0.0999, 0.2524], ["Ho", 0.5244, 0.4877, 0.237], ["O", 0.3696, 0.4329, 0.1211], ["O", 0.3351, 0.6733, 0.6716], ["Zn", 0.6598, 0.3293, 0.0723], ["O", 0.6294, 0.8201, 0.9953], ["Ho", 0.1278, 0.9962, 0.6191], ["O", 0.1555, 0.1401, 0.8177], ["Ho", 0.8724, 0.7829, 0.263], ["Ho", 0.7335, 0.2642, 0.3217], ["Zn", 0.4349, 0.2905, 0.0921], ["Ho", 0.1241, 0.3457, 0.873], ["O", 0.7333, 0.8365, 0.3852], ["O", 0.2976, 0.0351, 0.2999], ["O", 0.6327, 0.4951, 0.071], ["O", 0.3137, 0.3215, 0.7944], ["O", 0.4682, 0.8005, 0.4819], ["Ho", 0.8858, 0.0986, 0.1295], ["Zn", 0.6082, 0.866, 0.5861], ["O", 0.6114, 0.0645, 0.1224], ["Zn", 0.1058, 0.8853, 0.1209], ["Zn", 0.3092, 0.4705, 0.6958], ["Zn", 0.9971, 0.0233, 0.3625]]}, "structure_after_r2scan": {"lattice_angstrom": [[11.686, -0.183, 0.154], [-0.183, 12.033, 0.272], [0.154, 0.272, 11.627]], "sites_fractional": [["Ho", 0.2308, 0.64, 0.8527], ["Zn", 0.5428, 0.0808, 0.5028], ["O", 0.3792, 0.0568, 0.8533], ["Ho", 0.8294, 0.8531, 0.0097], ["O", 0.7517, 0.9324, 0.6072], ["O", 0.4318, 0.1804, 0.434], ["O", 0.5622, 0.2972, 0.2256], ["Zn", 0.9357, 0.2203, 0.5312], ["Zn", 0.0518, 0.042, 0.8906], ["O", 0.237, 0.2771, 0.0252], ["Zn", 0.3984, 0.5684, 0.0338], ["O", 0.5043, 0.2297, 0.681], ["Ho", 0.3629, 0.8321, 0.6491], ["O", 0.2554, 0.6725, 0.046], ["O", 0.1954, 0.2497, 0.3241], ["O", 0.1724, 0.0009, 0.0104], ["Ho", 0.8605, 0.3463, 0.748], ["Zn", 0.7694, 0.5421, 0.1302], ["O", 0.471, 0.4863, 0.6383], ["Zn", 0.9862, 0.5389, 0.8451], ["O", 0.5818, 0.6098, 0.3817], ["O", 0.8125, 0.1875, 0.657], ["O", 0.1433, 0.4988, 0.9807], ["O", 0.9151, 0.5156, 0.6954], ["Zn", 0.2674, 0.9358, 0.903], ["Zn", 0.9666, 0.7921, 0.7802], ["O", 0.5181, 0.8952, 0.2699], ["O", 0.283, 0.6375, 0.3703], ["Ho", 0.2014, 0.1347, 0.1582], ["O", 0.6507, 0.3492, 0.4837], ["O", 0.9495, 0.381, 0.9009], ["Ho", 0.459, 0.3299, 0.5205], ["Ho", 0.8181, 0.0158, 0.7554], ["Zn", 0.31, 0.6936, 0.201], ["O", 0.0799, 0.5353, 0.4669], ["Ho", 0.3476, 0.8844, 0.3552], ["O", 0.2627, 0.8195, 0.8073], ["O", 0.2448, 0.0887, 0.6011], ["Zn", 0.9037, 0.6289, 0.5815], ["Zn", 0.3946, 0.1006, 0.6878], ["O", 0.8546, 0.1189, 0.3123], ["O", 0.985, 0.804, 0.0936], ["O", 0.0162, 0.6667, 0.2748], ["Ho", 0.0645, 0.638, 0.0867], ["O", 0.0475, 0.0275, 0.2024], ["Ho", 0.4239, 0.6103, 0.4881], ["O", 0.2329, 0.8504, 0.5117], ["Zn", 0.6234, 0.925, 0.1411], ["O", 0.6378, 0.1066, 0.3755], ["O", 0.1536, 0.4993, 0.7503], ["O", 0.653, 0.0166, 0.8389], ["O", 0.7439, 0.4572, 0.2833], ["Zn", 0.7431, 0.9941, 0.3384], ["Zn", 0.0662, 0.4616, 0.6134], ["O", 0.543, 0.7748, 0.7289], ["Ho", 0.5059, 0.3825, 0.8063], ["O", 0.5407, 0.284, 0.9615], ["O", 0.216, 0.818, 0.2498], ["O", 0.027, 0.2389, 0.127], ["Ho", 0.5387, 0.1022, 0.9514], ["Ho", 0.1195, 0.7189, 0.4158], ["Ho", 0.2243, 0.4351, 0.3842], ["Zn", 0.4797, 0.6274, 0.7406], ["O", 0.9818, 0.767, 0.6113], ["Zn", 0.0375, 0.2799, 0.2861], ["Ho", 0.9384, 0.5014, 0.3242], ["O", 0.7919, 0.2732, 0.1232], ["O", 0.0238, 0.0921, 0.5016], ["Zn", 0.858, 0.8514, 0.5225], ["O", 0.0125, 0.956, 0.7519], ["O", 0.4792, 0.9815, 0.6124], ["O", 0.9262, 0.5115, 0.119], ["O", 0.4134, 0.5467, 0.8731], ["O", 0.8929, 0.0302, 0.9508], ["O", 0.0378, 0.6818, 0.8846], ["O", 0.2593, 0.3513, 0.5572], ["O", 0.8094, 0.8301, 0.8287], ["O", 0.4101, 0.4519, 0.3916], ["O", 0.3902, 0.1351, 0.0911], ["Zn", 0.2033, 0.4154, 0.1127], ["Zn", 0.1673, 0.2219, 0.6535], ["O", 0.6836, 0.3718, 0.7533], ["Zn", 0.5938, 0.7715, 0.3578], ["Zn", 0.6062, 0.6916, 0.0893], ["Zn", 0.2877, 0.1792, 0.8949], ["O", 0.8351, 0.6084, 0.441], ["O", 0.7632, 0.7041, 0.1455], ["Zn", 0.6667, 0.2596, 0.6347], ["Zn", 0.6999, 0.5093, 0.4391], ["O", 0.4657, 0.6465, 0.1643], ["O", 0.9187, 0.3231, 0.3944], ["O", 0.7958, 0.9354, 0.1765], ["O", 0.9884, 0.8701, 0.4072], ["O", 0.1072, 0.4478, 0.2422], ["Zn", 0.6332, 0.8526, 0.8385], ["O", 0.0246, 0.3059, 0.6473], ["Zn", 0.9312, 0.3611, 0.0695], ["Zn", 0.2662, 0.1442, 0.433], ["Ho", 0.4915, 0.1234, 0.2491], ["Ho", 0.5317, 0.481, 0.2442], ["O", 0.37, 0.4356, 0.1398], ["O", 0.3292, 0.652, 0.6603], ["Zn", 0.6513, 0.3356, 0.073], ["O", 0.6259, 0.8322, 0.0068], ["Ho", 0.0974, 0.9544, 0.5856], ["O", 0.1341, 0.1737, 0.8239], ["Ho", 0.8745, 0.7833, 0.2707], ["Ho", 0.7392, 0.2702, 0.3213], ["Zn", 0.4072, 0.2982, 0.0711], ["Ho", 0.1396, 0.3506, 0.8782], ["O", 0.7402, 0.8395, 0.3964], ["O", 0.3074, 0.0472, 0.3019], ["O", 0.6247, 0.5031, 0.0661], ["O", 0.3203, 0.3269, 0.8012], ["O", 0.4775, 0.7908, 0.4912], ["Ho", 0.8827, 0.1085, 0.123], ["Zn", 0.6056, 0.8647, 0.5887], ["O", 0.6201, 0.0821, 0.112], ["Zn", 0.1136, 0.895, 0.1413], ["Zn", 0.2997, 0.4527, 0.6817], ["Zn", 0.9904, 0.0331, 0.3561]]}, "run_times": ["r²SCAN and HSE06 on the channel's crystal in our DFT code (4 atoms): 11 s on 16 vCPUs (Intel Xeon).", "melt, quench and vibrations of the glass with PET-MAD, 6 runs (121 atoms): 2,553 to 4,402 s each on 4 vCPUs (AMD EPYC).", "r²SCAN relaxation of the glass in our DFT code, 6 runs (121 atoms): 184 to 1,174 s each on 16 vCPUs (AMD EPYC, Intel Xeon).", "levels of the glass in our DFT code, once with HSE06 and twice with dielectric-dependent PBE0, 6 runs (121 atoms): 358 to 782 s each on 16 vCPUs (AMD EPYC, Intel Xeon).", "melt and quench of the insulator on the channel with PET-MAD, 10 runs (298 atoms): 1,143 to 1,943 s each on 16 vCPUs (AMD EPYC).", "r²SCAN relaxation of the stack in our DFT code, 10 runs (388 atoms): 489 to 1,181 s each on 16 vCPUs (AMD EPYC, Intel Xeon)."]}